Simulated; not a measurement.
{"formula": "K2Zr3OF12", "space_group": "R-3m", "property": "dielectric response", "method": {"name": "r²SCAN perturbation theory, at 0 K", "program": "dft", "known_error": "In our tests against measurements, in r²SCAN, electronic permittivities under 5, in transition metals' compounds, were typically 10% off (4 crystals), and static ones under 20 were 4% off (85, mostly measured at room temperature)."}, "notes": ["The indices and the reflectance, at normal incidence, hold well below the gap and above the vibrations, and the polarisability is by Clausius and Mossotti's relation. A single permittivity is a mean over directions, and the single index and the reflectance follow from the mean electronic permittivity. The principal indices are listed lowest first, and the birefringence is their spread.", "Tensors have x along a and y in the plane of a and b, and a Born tensor is that of the atom at its site's listed position, with a row for each direction of the field. An element's sites are numbered in the structure's order.", "The listed frequencies are harmonic, at Γ and transverse, with each degenerate set given once. Stability away from Γ wasn't calculated.", "The remaining notes are on the crystal's structure and ground state.", "The gap of a halide in r²SCAN is typically 25 to 35% too narrow, by our tests."], "values": {"static_permittivity": 9.79, "electronic_permittivity": 2.49, "ionic_permittivity": 7.29, "refractive_index": 1.58, "principal_refractive_indices": [1.558, 1.588, 1.588], "birefringence": 0.03, "reflectance_below_the_gap": 0.05, "electronic_polarisability_Å3_per_formula_unit": 19.5, "static_permittivity_tensor": [[10.7, 0, 0], [0, 10.7, 0], [0, 0, 7.98]], "electronic_permittivity_tensor": [[2.52, 0, 0], [0, 2.52, 0], [0, 0, 2.43]], "born_charges_e": [{"site": "K1", "mean": 1.26, "tensor": [[1.45, 0, 0], [0, 1.45, 0], [0, 0, 0.88]]}, {"site": "K2", "mean": 1.26, "tensor": [[1.17, 0, 0], [0, 1.17, 0], [0, 0, 1.45]]}, {"site": "K3", "mean": 1.29, "tensor": [[1.18, 0, 0], [0, 1.18, 0], [0, 0, 1.5]]}, {"site": "Zr", "mean": 4.69, "tensor": [[5.24, -0.77, -0.12], [-0.77, 4.35, 0.07], [0.05, -0.03, 4.5]]}, {"site": "O", "mean": -2.12, "tensor": [[-2.73, 0, 0], [0, -2.73, 0], [0, 0, -0.9]]}, {"site": "F1", "mean": -1.15, "tensor": [[-0.93, 0, 0], [0, -0.81, -0.38], [0, -0.18, -1.72]]}, {"site": "F2", "mean": -1.35, "tensor": [[-1.17, -0.89, 0.01], [-0.89, -2.2, -0.01], [0, 0, -0.7]]}, {"site": "F3", "mean": -1.16, "tensor": [[-0.82, 0.11, 0.05], [0.11, -0.69, -0.03], [0, 0, -1.99]]}, {"site": "F4", "mean": -1.17, "tensor": [[-1.3, -0.2, -0.17], [-0.2, -1.53, 0.1], [-0.13, 0.08, -0.68]]}], "infrared_active_frequencies_cm-1": [56, 80, 103, 112, 124, 132, 140, 153, 153, 167, 195, 207, 218, 224, 241, 252, 290, 304, 313, 319, 336, 340, 387, 402, 422, 424, 470, 470, 520, 535, 661], "permittivity_that_each_adds": [0.4, 0.79, 0.03, 0.06, 0.38, 0.02, 0.68, 0.04, 0.0, 1.68, 0.46, 0.02, 0.02, 0.0, 0.67, 0.02, 0.0, 0.05, 0.12, 0.31, 0.45, 0.01, 0.19, 0.03, 0.0, 0.15, 0.4, 0.16, 0.06, 0.04, 0.07], "other_optical_frequencies_cm-1": [70, 92, 110, 118, 127, 128, 145, 154, 172, 173, 175, 181, 187, 196, 221, 225, 251, 264, 278, 283, 293, 301, 317, 334, 339, 341, 341, 368, 387, 401, 401, 411, 423, 448, 489, 515, 522, 594, 667], "highest_polar_longitudinal_frequency_cm-1": 688}, "structure": {"cell": {"a": 7.697, "c": 28.701}, "sites": [["K", "3a", 0, 0, 0], ["K", "3b", 0, 0, 0.5], ["K", "6c", 0, 0, 0.1371], ["Zr", "18h", 0.1513, 0.8487, 0.2707], ["O", "6c", 0, 0, 0.286], ["F", "18f", 0.349, 0, 0], ["F", "18h", 0.1118, 0.8882, 0.5914], ["F", "18h", 0.1442, 0.8558, 0.2016], ["F", "18h", 0.162, 0.838, 0.9228]], "relaxed_in": "r²SCAN", "starting_structure": "a measured one from the Crystallography Open Database"}, "ground_state": {"method": "r²SCAN", "program": "dft", "energy_above_hull_meV_per_atom": 0, "magnetic_order": "none"}, "notes_on_the_results": {"notes": ["Of the 7.29 that the ions add to the mean permittivity, 1.68 comes from the vibration at 167 cm⁻¹ (kinetic energy 66% F, 23% Zr and 10% K), 0.79 from that at 80 cm⁻¹ (77% K and 19% F) and 0.68 from that at 140 cm⁻¹ (85% K and 13% F). The lowest vibration that adds 0.1 or more is at 56 cm⁻¹ (94% K), and adds 0.40. The polar vibrations' mean frequency, weighted by what each adds and taken over inverse squares, is 132 cm⁻¹.", "The lowest optical vibration's kinetic energy is 94% K, and the highest one's 77% O and 21% F.", "The structure's symmetry forbids piezoelectricity."]}, "run_times": {"this_property": ["r²SCAN DFPT Γ-point phonons, permittivity and Born charges with their ground state (36 atoms, 25 k-points, further k-points of its own for the field's response): 87 s on 16 vCPUs (AMD EPYC)."]}}